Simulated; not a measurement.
{"formula": "Li2CdMnF6", "space_group": "R3", "property": "refractive index and optical absorption", "method": {"name": "r²SCAN+U by independent particles, moved to HSE06's gap, without excitons, local fields, phonons or spin–orbit coupling", "program": "dft", "known_error": "We have no test on magnets, and in our tests on 54 other crystals with direct gaps over 1.2 eV, it missed the refractive index measured below the gap by 3% on average."}, "notes": ["In a magnet one shift for all transitions is crude, and those within an ion's own shell, which colour many such crystals, are missing.", "The onsets share the error of HSE06's gap. We have no test on such salts of divalent manganese, and in our tests on ten ionic halides without moments, to which it gave 4 to 6 eV, HSE06 was 1.1 to 2.6 eV narrower than the measured band gap.", "The remaining notes are on the crystal's structure and ground state.", "In our tests on five chlorides and bromides, the gap in r²SCAN with a U was up to 1.5 eV too narrow. We have tested no fluoride, whose gap may be several eV too narrow.", "r²SCAN+U can choose the wrong magnetic order, or give one to a crystal that really has none."], "caution": "The crystal's structure or ground state is in some doubt; see the notes after the results.", "structure": {"cell": {"a": 5.286, "c": 14.02}, "sites": [["Li", "3a", 0, 0, 0], ["Li", "3a", 0, 0, 0.497], ["Cd", "3a", 0, 0, 0.2147], ["Mn", "3a", 0, 0, 0.7098], ["F", "9b", 0.0108, 0.6402, 0.7667], ["F", "9b", 0.0165, 0.3948, 0.2696]], "relaxed_in": "r²SCAN+U (U = 1.7 eV on Mn)", "starting_structure": "a calculated one from the Alexandria database"}, "values": {"refractive_index_at_long_wavelengths": 1.5, "electronic_permittivity": 2.25, "refractive_index_at_589_nm": 1.51, "refractive_index_at_589_nm_by_polarisation": {"across c": 1.51, "along c": 1.5}, "birefringence_at_long_wavelengths": 0.011, "birefringence_at_589_nm": 0.012, "abbe_number": 70, "onset_of_direct_absorption_at_1_per_μm_eV": 5.35, "onset_above_band_gap_eV": 1.19, "onset_of_direct_absorption_at_10_per_μm_eV": 7.56, "direct_absorption_at_589_nm_per_μm": 0, "efficiency_of_an_ideal_solar_cell_0.5_μm_thick_by_direct_absorption_percent": 0.0}, "ground_state": {"method": "r²SCAN+U", "program": "dft", "energy_above_hull_meV_per_atom": 34, "magnetic_order": "ferromagnetic", "kind_of_order_is_decided_in_this_method": false}, "notes_on_the_results": {"notes": ["Every transition is moved up by 1.19 eV, which makes the least direct gap 4.17 eV, as in HSE06. That is also its band gap, to within 0.02 eV.", "The transition across r²SCAN+U's least direct gap, at Γ, is forbidden or nearly so: its Kane energy 2|p|²/m is under 0.01 eV. The first transition at that point whose mean Kane energy is 1 eV or more lies 2.59 eV higher.", "Direct absorption that is under 1 per μm, but can still matter in a thick piece, begins at the least direct gap of 4.17 eV.", "The polarisations' onsets lie close together: their spread, from where one reaches 1 per μm to where all do, is 0.04 eV.", "Up to 11 eV, the mean ε₂, smoothed by 0.1 eV, has peaks of 0.18 at 6.3 eV, 1.3 at 9.7 eV and 1.4 at 10.5 eV.", "The remaining notes are on the crystal's structure and ground state.", "The magnetic order is undecided, since the lowest states are too close to rank with confidence.", "The gap depends on the order: in r²SCAN+U and on the same k-points, another state, with opposed spins and no net moment, has a gap that is 0.18 eV wider."]}, "run_times": {"this_property": ["HSE06 single point with band energies (10 atoms, 4×4×4 k-mesh, bands at 2 k-points, spin-polarised): 40 s on 16 vCPUs (Intel Xeon).", "r²SCAN+U single point with independent-particle optics (10 atoms, 392 k-points, 76 bands, k·p interpolation between the k-points, spin-polarised): 27 s on 16 vCPUs (Intel Xeon).", "r²SCAN+U single point with independent-particle optics (10 atoms, 392 k-points, 1 k-point for the optics, 21 empty bands, spin-polarised): 34 s on 16 vCPUs (Intel Xeon).", "Together these used 27 vCPU-minutes."]}}